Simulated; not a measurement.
{"formula": "Zr2Cr3Ir", "space_group": "Cmcm", "property": "orbital make-up of the electronic states", "method": {"name": "r²SCAN, with Löwdin's projections of the states", "program": "our DFT code", "known_error": "In our tests on 61 crystals, our DFT code and VASP agreed within 0.05 eV on a centre and 1 point on a share nine times in ten, but another choice of orbitals often changes a share by 10 to 60% of itself, and typically moves a centre by 0.1 eV, or by 0.3 for an early metal's d and 0.7 for a metal's p."}, "notes": ["Our DFT code projects the states on free atoms' orbitals, made orthogonal by Löwdin's method, and our own script averages over energy, so counts and shares are approximate.", "A shell's centre is the mean energy of the middle 80% of its filled states, over all its element's atoms, and its marks are the means around their 10% and 90% points. Its count includes its share of the bonds, so a formally empty shell has one too.", "Energies are from the Fermi level, and states are counted down to −12 eV, or −17 for Zr 4d and Cr 3d. A shell may have gaps between its marks, so its centre is a mean and needn't be a level. Weight in a distant band can pull a mark far out, and the centre too.", "Densities of states are of both spins, and are converged to about 5%, except beside narrow peaks and in dips. Those at the Fermi level are averaged over about 0.1 eV, so beside a steep edge they take in its tail.", "The rest of the states lies in shells that aren't named, such as most elements' outer s, or in no orbital, as between the atoms. Most metals' empty p shells aren't projected on, so their neighbours' counts and shares take in part of that weight.", "These states are calculated without spin–orbit coupling, which would split Ir 5d.", "The remaining notes are on the crystal's structure and ground state.", "r²SCAN puts the magnetic metals Cr, Fe and Co too low in energy beside many of their compounds, so one that has been made can seem unstable, most of all where that element is among its competing phases.", "r²SCAN can give a metal moments that are too large, or that the real one lacks, and can choose the wrong order."], "caution": "The crystal's structure or ground state is in some doubt; see the notes after the results.", "structure": {"cell": {"a": 5.286, "b": 8.56, "c": 8.661}, "sites": [["Zr", "8f", 0, 0.3348, 0.0641], ["Cr", "4c", 0, 0.8264, 0.25], ["Cr", "8g", 0.248, 0.5859, 0.25], ["Ir", "4a", 0, 0, 0]], "relaxed_in": "r²SCAN", "starting_structure": "a calculated one, made by putting other elements into a structure from the Materials Project or the Crystallography Open Database and relaxing it with the learned potential PET-OMat"}, "values": {"filled_shells": {"Zr 4d": {"electrons_per_atom": 3.0, "centre_eV": -2.08, "lower_mark_eV": -4.4, "upper_mark_eV": -0.5}, "Cr 3d": {"electrons_per_atom": 5.0, "centre_eV": -2.0, "lower_mark_eV": -3.9, "upper_mark_eV": -0.6}, "Ir 5d": {"electrons_per_atom": 7.9, "centre_eV": -3.43, "lower_mark_eV": -4.5, "upper_mark_eV": -1.4}}, "states_at_the_fermi_level_per_eV_per_atom": 0.76, "mean_states_per_eV_per_atom_in_ranges_from_the_fermi_level": {"−1.5 to 0 eV": 1.06, "−0.3 to 0 eV": 0.65, "0 to 0.3 eV": 0.88, "0 to 1.5 eV": 0.93}, "shares_at_the_fermi_level_percent": {"Cr 3d": 47, "Zr 4d": 31, "Ir 5d": 9, "the rest": 13}, "states_at_the_fermi_level_per_eV_per_atom_of_its_element": {"Zr 4d": 0.7, "Cr 3d": 0.71, "Ir 5d": 0.42}}, "ground_state": {"method": "r²SCAN", "program": "our DFT code", "energy_above_hull_meV_per_atom": 115, "magnetic_order": "ferrimagnetic"}, "notes_on_the_results": {"notes": ["Within 1.5 eV of the Fermi level the density of states, per eV and atom and averaged over about 0.1 eV, is highest (1.49) at −0.80 eV. It stays above half of that from −2.83 to −0.43 eV, which reaches beyond those 1.5 eV. Within 1.5 eV of the Fermi level it is lowest (0.59) at −0.20 eV.", "The remaining notes are on the crystal's structure and ground state.", "The crystal's relaxation began in space group P6_3/mmc with 12 atoms in the primitive cell, and didn't keep that symmetry.", "A non-collinear magnetic order, of which none was calculated, is likely to be lower."]}, "run_times": {"this_property": ["Our DFT code, r²SCAN single point with density of states (12 atoms, 256 k-points, 1,800-point k-mesh for the density of states, spin-polarised): 56 s on 16 vCPUs (AMD EPYC)."]}}